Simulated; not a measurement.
{"formula": "TiMnGe", "space_group": "P-62m", "property": "magnetic ordering temperature, exchange couplings and magnons", "method": {"name": "r²SCAN linear response, with a classical Monte Carlo", "program": "The DFT code and UppASD 6.0.2"}, "notes": ["The spins are turned slightly, with all the electrons free to relax, and the energy is mapped on E = −Σ J e·e over pairs of unit vectors, so a positive J favours parallel spins.", "The model leaves out anisotropy, which can hold a collinear order against a small gain.", "The Curie–Weiss temperature is much rougher than an ordering temperature, and can have the wrong sign where couplings compete.", "A coupling's neighbours are the number of such pairs that an atom of its first site has, on average.", "The remaining notes are on the crystal's structure and ground state.", "r²SCAN can give a metal moments that are too large, or that the real one lacks, and can choose the wrong order.", "r²SCAN's large moments on Mn made several metals' volumes over 5% too large in our tests."], "caution": "Some of these results are doubtful; see the notes after them.", "structure": {"cell": {"a": 6.623, "c": 3.615}, "sites": [["Ti", "3f", 0.4134, 0, 0], ["Mn", "3g", 0.7464, 0, 0.5], ["Ge", "1a", 0, 0, 0], ["Ge", "2d", "1/3", "2/3", 0.5]], "relaxed_in": "r²SCAN", "starting_structure": "a calculated one from the Materials Project"}, "values": {"curie_temperature_K": null, "mean_field_temperature_K": null, "curie_weiss_temperature_K": 647, "model_keeps_the_order": false, "magnon_bandwidth_meV": null, "mean_spins_with_what_they_induce_μB": {"Mn": 2.59}, "chief_couplings": [{"pair": "Mn–Mn", "distance_Å": 2.91, "neighbours": 2, "J_meV": -22.5}, {"pair": "Mn–Mn", "distance_Å": 3.62, "neighbours": 2, "J_meV": 69.5}, {"pair": "Mn–Mn", "distance_Å": 4.35, "neighbours": 4, "J_meV": 4.2}, {"pair": "Mn–Mn", "distance_Å": 4.64, "neighbours": 4, "J_meV": -10.5}, {"pair": "Mn–Mn", "distance_Å": 5.66, "neighbours": 8, "J_meV": 7.0}, {"pair": "Mn–Mn", "distance_Å": 7.23, "neighbours": 2, "J_meV": -4.8}, {"pair": "Mn–Mn", "distance_Å": 7.23, "neighbours": 4, "J_meV": 2.9}, {"pair": "Mn–Mn", "distance_Å": 7.55, "neighbours": 8, "J_meV": 3.4}, {"pair": "Mn–Mn", "distance_Å": 7.55, "neighbours": 4, "J_meV": -1.2}]}, "ground_state": {"method": "r²SCAN", "program": "dft", "energy_above_hull_meV_per_atom": 0, "magnetic_order": "ferrimagnetic"}, "notes_on_the_results": {"notes": ["In this calculation it is a metal. The moment on Ti (0.73 μB) counts as induced, and not as a spin. Induced moments are by Hirshfeld's partitioning.", "All of one atom's couplings add up to: Mn +167 meV. The model fades them out between 12 and 24 Å, and each sum is of the faded ones, though the chief couplings are given whole.", "Cooled in UppASD, the model ends in a spiral or canted state, 15 meV per spin below this order. That gain is 15.0% of the cooled state's energy. In that state the Mn–Mn pairs at 2.91 Å that are parallel in this order have a mean cosine of −0.48, and the Mn–Mn pairs at 4.64 Å that are parallel in this order have a mean cosine of −0.48.", "In a classical Monte Carlo (UppASD) the cooled state orders at 326 K, against 768 K in mean field. Since that state isn't the collinear order that was calculated, neither of its temperatures is given as a value. Couplings from small turns may not hold so far from the calculated order, so they suggest only that turning some spins would lower it.", "The response is on a k-mesh of 384 points, with a smearing of 0.1 eV.", "A metal's distant couplings converge slowly. In our test on 142 metals of up to 16 atoms, by the force theorem, a k-mesh 1.5 times as fine, with the couplings faded out by 36 Å, changed the mean-field temperature by a median 1%. It changed those stiffnesses and magnon speeds that we would give as values by a median 3%, and one in ten by over 14%, and it reversed the order's stability against small turns in 9 of the metals.", "The remaining notes are on the crystal's structure and ground state.", "The crystal's relaxation moved far from the starting structure.", "The crystal's relaxation began in space group Ima2 with 18 atoms in the primitive cell, and ended within 0.03 Å of the higher symmetry of space group P-62m.", "Learned potentials relaxed some other structures of this formula and put them higher, and DFT didn't calculate them, so one may still be lower."]}, "run_times": {"this_property": ["r²SCAN single point (18 atoms, 72 k-points, spin-polarised, light settings): 33 s on 4 vCPUs (AMD EPYC).", "r²SCAN single point with exchange couplings (18 atoms, 384 k-points, spin-polarised): 13 min on 60 vCPUs (Intel Xeon).", "UppASD, classical Heisenberg Monte Carlo temperature scan with the model's ground state (6 spins and 3,714 couplings per cell, supercells of some thousands of spins): 5.7 min on 4 vCPUs (AMD EPYC).", "Together these used 13 vCPU-hours."]}}